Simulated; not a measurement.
{"reaction": "[Ni(H₂O)₆]²⁺ + C₇H₃NO₄²⁻ ⇌ [Ni(C₇H₃NO₄)(H₂O)₃] + 3 H₂O", "what": "Binding of C₇H₃NO₄²⁻, to give Ni(II) with 1 × dipicolinate, at a net charge of 0", "ligand": {"name": "dipicolinate", "as_a_neutral_molecule": "C₇H₅NO₄", "SMILES_without_its_movable_protons,_and_with_its_donors_numbered": "[n:1]1c(C([O-:4])=[O:5])cccc1C([O-:2])=[O:3]"}, "about": "An equilibrium in water at 25 °C and infinite dilution, of the sort that decides what wet etches, cleans and polishes dissolve and keep in solution. A complex here has one central atom, and is given in its lowest form found, with whatever number of bound waters that has. Ions and ligands are crossed to fill series, so many of these species would really precipitate, polymerise or react further, or form too slowly to be seen, and none of that is considered.", "series": ["Binding of C₇H₃NO₄²⁻, to give M(II) with 1 × dipicolinate, at a net charge of 0", "Binding of L, with a charge of −2, to give Ni(II) with 1 × L, at a net charge of 0", "Binding of C₇H₃NO₄²⁻, to give Ni(II) with n × dipicolinate, at a net charge of +2 − 2n"], "method": {"solvent": "There are two models of the water, both inside a continuum. The fuller one gives each solute 12 explicit outer waters, beyond any that are bound to its centre. The other has no outer waters. The continuum has no hydrogen bonds, and hydrates small or highly charged ions too weakly, so without outer waters a reaction that neutralises charge is often too favourable by many powers of ten.", "structures": "The learned potential OrbMol-v2, with a cheap continuum and corrections from DFT, searched the number of bound waters, the donors, the protons' places, the shape and the conformation. The lowest forms were then relaxed in B3LYP-D4 by PySCF, in C-PCM water with SMD's radii, with def2-SVP on H to F, def2-TZVP on heavier atoms (less the main groups' f functions), and diffuse functions on N, chalcogens and halogens. They were ranked by their free energy in ωB97M-V, the main method, less 8 kJ/mol for each bound water, which is our estimate of its gain from outer waters. The lowest was given outer waters, as were any close second and any likely form with one or two more bound waters, which may last only among outer ones. The lowest of those was then taken, by that method and the potential's vibrations, or by DFT's own where those were in doubt. It's used in every method. The model with no outer waters uses the form from which that cluster was begun, which needn't be its own lowest. Except under its clusters, a species is described below as it is with no outer waters.", "outer_waters": "The learned potential searched about 250 arrangements of the outer waters on that form, and B3LYP-D4 relaxed the whole of the likeliest cluster in which the solute keeps its protons and ligands. Its vibrations are from one-sided differences of DFT's forces, less the potential's estimate of their anharmonic error. A solute X has the chemical potential of X(H₂O)₁₂, less that of (H₂O)₁₂ at a twelfth of the liquid's concentration. One minimum so stands for the liquid's many arrangements. Bound waters may come off as it relaxes, which leaves more than 12 outer ones, and those further ones are subtracted at water's own chemical potential. The solute's conformation isn't searched again among the waters, so it may keep an inner hydrogen bond that they would really open. A free ligand, or an ion with only water's ligands, usually has the mean of two or three independent searches. Any CCSD(T) value with outer waters is ωB97M-V's, plus what CCSD(T) changes in the reaction without them, in which each proton is for this counted as H₃O⁺ less H₂O. There is none if a species has another form among the waters.", "free_energies": "All methods share the terms for nuclear motion: a rigid rotor with B3LYP-D4's unscaled harmonic vibrations, from differences of its forces, with Grimme's free-rotor entropy for modes under about 100 cm⁻¹. Small imaginary wavenumbers, which waters' nearly free turns often give, count as real. The terms include the spin's multiplicity and the symmetry number, which for a complex and its clusters is that of its donors on the nearest ideal polyhedron, halved if it's chiral and its ligand isn't. A linear complex has the whole molecule's, if that is larger. Other forms, conformers and orbital degeneracy aren't counted. Solutes are at 1 mol/L, and water is the pure liquid.", "energies": "Final energies are single points by PySCF, in the def2-TZVPD basis with density fitting, in SMD's continuum of water at 25 °C, with SMD18's radii for Br and I and at least 2 Å for each metal. Elements past Kr have def2's scalar-relativistic core potentials, and there is no other relativity, no spin–orbit coupling and no counterpoise correction. The second continuum is C-PCM, with 1.2 times the van der Waals radii (1.32 Å for H, and at least 2.4 Å for metals) and no surface tensions. The values in a vacuum are on the same structures. There most ions with two or more negative charges don't bind their last electrons, which only the basis holds in. Open shells are unrestricted. Several fillings of the centre's open shell were tried where its levels lie close. ", "water": "With outer waters, a water molecule's chemical potential is the step from (H₂O)₁₂ to (H₂O)₁₃, by the means of about 16 searches of each. Without them, it's that of one molecule in the continuum, at 55.34 mol/L.", "properties": "Charges, spins and Wiberg's bond orders are of ωB97M-V's orbitals in SMD, in intrinsic atomic orbitals that are built on the free atoms' Hartree–Fock orbitals. The frontier levels are that calculation's too, where the lowest empty one is often a diffuse state, and the dipole is about the centre of mass.", "tests": "Of 464 species that were searched again with twice the starts, 13 came out over 14 kJ/mol lower with outer waters, which is 2.5 powers of ten in a constant, and 13 as much higher. The largest fall was 25 kJ/mol. Of 925 searches of outer waters on ions that had several, 1 ended over 25 kJ/mol above their middle one, or the lower of two. Such a stray is left out, but wouldn't be noticed in a complex with a ligand, which nearly always has only one. In 189 reactions with no outer waters, ωB97M-V/def2-QZVPPD was 2.9 kJ/mol from the main method on average (4.2% of their free energies' mean size). In 189 reactions with no outer waters, ωB97M-V by Psi4 was 0.9 kJ/mol from the main method on average (1.3% of their free energies' mean size).", "runs": "The runs below include those on rival forms, whose warnings needn't apply to the forms that are used."}, "doubts": ["Some of these results are doubtful; see the notes after them."], "results": [{"model": "with 12 outer waters", "equation": "[Ni(H₂O)₆]²⁺ + C₇H₃NO₄²⁻ ⇌ [Ni(C₇H₃NO₄)(H₂O)₃] + 3 H₂O", "known_error": "Against 553 binding constants that were measured, or follow from measured constants, ωB97M-V's values with 12 outer waters were 2.5 powers of ten off on average (50% of their mean size), with a mean error of +1.8. The other methods' average misses were: PBE0-D3(BJ) 3.3, r²SCAN-D4 2.9, CCSD(T) 2.5 (on 131). Between like-charged cases that differ only in the ion or the ligand, the 2741 changes were off by 67% of their measured mean size, and 92% of the 1754 of a power of ten or more had the right sign. Within one oxidation state, the 2708 changes were off by 67% of their measured mean size, and 92% of the 1736 of a power of ten or more had the right sign. The check of ωB97M-V, whose marks were 2 powers of ten, 50% and 85%, was missed. For the 80 with a ligand that we class, like this one, as binding by three or more donors, the mean error was +6.2, with a standard deviation of 4.0. For the 77 with this case's charges, the mean error was +2.1, with a standard deviation of 2.1. For the 43 with this ion, the mean error was +3.4, with a standard deviation of 2.5. For the 3 with this ligand, the mean error was +4.0.", "scatter": "Independent searches of one solute's outer waters scatter by about 6 kJ/mol, which here is a standard deviation of about 1.3 in the value.", "log₁₀ K of binding": {"ωB97M-V": 12.1, "PBE0-D3(BJ)": 14.7, "r²SCAN-D4": 14.5}, "agreement": "The 3 methods agree in sign, and span 2.6, or 21% of ωB97M-V's value. They share the structures and the model of the water, whose errors aren't in that spread."}, {"model": "with no outer waters", "equation": "[Ni(H₂O)₆]²⁺ + C₇H₃NO₄²⁻ ⇌ [Ni(C₇H₃NO₄)(H₂O)₃] + 3 H₂O", "known_error": "Against 553 binding constants that were measured, or follow from measured constants, ωB97M-V's values with no outer waters were 9.3 powers of ten off on average (185% of their mean size), with a mean error of +9.3. The other methods' average misses were: PBE0-D3(BJ) 10.0, r²SCAN-D4 10.1, LC-ωPBE-D3(BJ) 10.4, CCSD(T) 9.1 (on 188). Between like-charged cases that differ only in the ion or the ligand, the 2741 changes were off by 121% of their measured mean size, and 93% of the 1754 of a power of ten or more had the right sign. Within one oxidation state, the 2708 changes were off by 120% of their measured mean size, and 93% of the 1736 of a power of ten or more had the right sign. The check of ωB97M-V, whose marks were 2 powers of ten, 50% and 85%, was missed. For the 80 with a ligand that we class, like this one, as binding by three or more donors, the mean error was +16.8, with a standard deviation of 9.9. For the 77 with this case's charges, the mean error was +10.2, with a standard deviation of 3.4. For the 43 with this ion, the mean error was +9.3, with a standard deviation of 5.4. For the 3 with this ligand, the mean error was +11.6.", "log₁₀ K of binding": {"ωB97M-V": 19.7, "PBE0-D3(BJ)": 20.6, "r²SCAN-D4": 21.2, "LC-ωPBE-D3(BJ)": 22.0}, "agreement": "The 4 methods agree in sign, and span 2.3, or 12% of ωB97M-V's value. They share the structures and the model of the water, whose errors aren't in that spread.", "in_another_continuum": {"ωB97M-V in C-PCM": 26.8}}], "free_energy's_parts_kJ_per_mol": {"ωB97M-V energy in a vacuum": -1497.8, "ωB97M-V SMD solvation": 1423.6, "B3LYP-D4 nuclear motion, with spin and symmetry": -38.3, "total with no outer waters": -112.5, "ωB97M-V change to the model with outer waters": 43.2, "total with 12 outer waters": -69.3}, "species": [{"species": "[Ni(H₂O)₆]²⁺", "spin": "triplet", "spins_tried": ["triplet"], "ωB97M-V_⟨S²⟩": 2.003, "coordination_number": 6, "shape": "octahedral", "bonds_to_the_centre": [{"donor": "H₂O", "B3LYP-D4_lengths_Å": [2.083, 2.084, 2.085, 2.086, 2.086, 2.088], "ωB97M-V_bond_orders": [0.17, 0.17, 0.17, 0.17, 0.17, 0.16]}], "ωB97M-V_charges_e": {"Ni": 1.42, "H₂O, on average": 0.1}, "ωB97M-V_spin_on_the_centre": 1.78, "most_positive_proton": {"on": "O", "ωB97M-V_charge_e": 0.436, "B3LYP-D4_bond_length_Å": 0.972}, "ωB97M-V_levels_eV": {"highest filled": -11.33, "lowest empty": 0.349}, "ωB97M-V_dipole_D": 3.65, "ωB97M-V_SMD_solvation_energy_kJ_per_mol": -916.6, "B3LYP-D4_zero_point_energy_kJ_per_mol": 390.5, "B3LYP-D4_symmetric_stretch_of_the_bonds_to_the_centre_cm⁻¹": 361, "symmetry_number": 24, "searched": {"relaxations by the learned potential": 264, "constitutions ranked by DFT": 7, "forms that DFT began to relax": 5}, "its_clusters_with_outer_waters": [{"hydrogen_bonds_given_to_the_outer_waters": 12, "hydrogen_bonds_taken_from_them": 6, "ωB97M-V_charge_on_them_e": 0.51, "B3LYP-D4_bonds_to_the_centre_Å": {"H₂O": [2.1, 2.103, 2.104, 2.112, 2.113, 2.114]}, "ωB97M-V_chemical_potential_less_that_with_no_outer_waters_kJ_per_mol": -19.2}, {"hydrogen_bonds_given_to_the_outer_waters": 12, "hydrogen_bonds_taken_from_them": 5, "ωB97M-V_charge_on_them_e": 0.55, "B3LYP-D4_bonds_to_the_centre_Å": {"H₂O": [2.098, 2.099, 2.101, 2.102, 2.119, 2.124]}, "ωB97M-V_chemical_potential_less_that_with_no_outer_waters_kJ_per_mol": -19.9}, {"hydrogen_bonds_given_to_the_outer_waters": 12, "hydrogen_bonds_taken_from_them": 5, "ωB97M-V_charge_on_them_e": 0.56, "B3LYP-D4_bonds_to_the_centre_Å": {"H₂O": [2.079, 2.094, 2.108, 2.108, 2.121, 2.14]}, "ωB97M-V_chemical_potential_less_that_with_no_outer_waters_kJ_per_mol": -19.3}]}, {"species": "C₇H₃NO₄²⁻", "spin": "singlet", "ωB97M-V_most_negative_donor's_charge_e": -0.77, "ωB97M-V_levels_eV": {"highest filled": -9.342, "lowest empty": 0.897}, "ωB97M-V_dipole_D": 13.99, "ωB97M-V_SMD_solvation_energy_kJ_per_mol": -827.9, "B3LYP-D4_zero_point_energy_kJ_per_mol": 243.1, "symmetry_number": 2, "searched": {"relaxations by the learned potential": 220, "constitutions ranked by DFT": 1, "forms that DFT began to relax": 4}, "its_clusters_with_outer_waters": [{"hydrogen_bonds_given_to_the_outer_waters": 0, "hydrogen_bonds_taken_from_them": 9, "ωB97M-V_charge_on_them_e": -0.62, "ωB97M-V_chemical_potential_less_that_with_no_outer_waters_kJ_per_mol": -27.3}, {"hydrogen_bonds_given_to_the_outer_waters": 0, "hydrogen_bonds_taken_from_them": 9, "ωB97M-V_charge_on_them_e": -0.6, "ωB97M-V_chemical_potential_less_that_with_no_outer_waters_kJ_per_mol": -18.4}, {"hydrogen_bonds_given_to_the_outer_waters": 0, "hydrogen_bonds_taken_from_them": 10, "ωB97M-V_charge_on_them_e": -0.66, "ωB97M-V_chemical_potential_less_that_with_no_outer_waters_kJ_per_mol": -28.1}]}, {"species": "[Ni(C₇H₃NO₄)(H₂O)₃]", "spin": "triplet", "spins_tried": ["triplet"], "ωB97M-V_⟨S²⟩": 2.004, "coordination_number": 6, "shape": "octahedral", "opposite_each_other": ["H₂O and H₂O", "H₂O and ring N of C₇H₃NO₄", "carboxyl O of C₇H₃NO₄ and carboxyl O of C₇H₃NO₄"], "bonds_to_the_centre": [{"donor": "ring N of C₇H₃NO₄", "B3LYP-D4_lengths_Å": [1.974], "ωB97M-V_bond_orders": [0.24]}, {"donor": "carboxyl O of C₇H₃NO₄", "B3LYP-D4_lengths_Å": [2.116, 2.118], "ωB97M-V_bond_orders": [0.17, 0.16]}, {"donor": "H₂O", "B3LYP-D4_lengths_Å": [2.084, 2.123, 2.124], "ωB97M-V_bond_orders": [0.16, 0.15, 0.15]}], "ωB97M-V_charges_e": {"Ni": 1.38, "C₇H₃NO₄": -1.64, "H₂O, on average": 0.09}, "ωB97M-V_spin_on_the_centre": 1.75, "most_positive_proton": {"on": "O", "ωB97M-V_charge_e": 0.434, "B3LYP-D4_bond_length_Å": 0.971}, "ωB97M-V_levels_eV": {"highest filled": -9.581, "lowest empty": 0.271}, "ωB97M-V_dipole_D": 9.27, "ωB97M-V_SMD_solvation_energy_kJ_per_mol": -228.5, "B3LYP-D4_zero_point_energy_kJ_per_mol": 446.1, "symmetry_number": 2, "searched": {"relaxations by the learned potential": 264, "constitutions ranked by DFT": 30, "forms that DFT began to relax": 9}, "other_forms": [{"form": "[Ni(C₇H₃NO₄)(H₂O)₄]", "spin": "triplet", "shape": "octahedral", "donors": {"ring N of C₇H₃NO₄": 1, "carboxyl O of C₇H₃NO₄": 1, "H₂O": 4}, "free_energy_above_it_with_no_outer_waters_kJ_per_mol": {"ωB97M-V": 18.7, "PBE0-D3(BJ)": 18.1, "r²SCAN-D4": 17.0, "LC-ωPBE-D3(BJ)": 23.8}}], "B3LYP-D4_harmonic_wavenumbers_cm⁻¹": "52 65 77 80 86 105 125 129 155 158 166 179 189 204 216 235 256 280 298 317 357 389 426 434 440 454 457 488 544 564 587 596 601 691 704 737 779 820 823 877 925 970 1045 1058 1090 1150 1212 1213 1332 1393 1401 1460 1500 1576 1577 1582 1626 1630 1649 1660 3207 3228 3231 3748 3750 3752 3823 3826 3827", "B3LYP-D4_atoms_Å": "Ni 0.000 0.000 0.000; N 1.863 0.641 0.128; C 2.609 0.209 1.141; C 1.873 -0.748 2.071; O 0.661 -0.999 1.745; O 2.468 -1.214 3.058; C 3.931 0.641 1.268; C 4.429 1.528 0.307; C 3.615 1.963 -0.746; C 2.304 1.485 -0.802; C 1.256 1.830 -1.853; O 0.117 1.269 -1.691; O 1.554 2.609 -2.775; H 4.550 0.293 2.096; H 5.459 1.884 0.378; H 3.984 2.654 -1.504; O 0.563 -1.663 -1.194; O -0.725 1.616 1.172; O -1.970 -0.656 -0.178; H -0.001 -1.787 -1.974; H 0.519 -2.505 -0.711; H -1.392 2.152 0.715; H -1.147 1.336 2.000; H -2.551 -0.397 0.556; H -2.065 -1.619 -0.257", "forms_compared_with_outer_waters": {"about": "Each is from its own search, and as DFT left it. Their free energies are by ωB97M-V and the learned potential's vibrations, and are unsure by about 10 kJ/mol. ", "forms": [{"form": "[Ni(C₇H₃NO₄)(H₂O)₃]", "spin": "triplet", "shape": "octahedral", "donors": {"ring N of C₇H₃NO₄": 1, "carboxyl O of C₇H₃NO₄": 2, "H₂O": 3}, "free_energy_kJ_per_mol": 0}, {"form": "[Ni(C₇H₃NO₄)(H₂O)₄]", "spin": "triplet", "shape": "octahedral", "donors": {"ring N of C₇H₃NO₄": 1, "carboxyl O of C₇H₃NO₄": 1, "H₂O": 4}, "free_energy_kJ_per_mol": 7}]}, "its_clusters_with_outer_waters": [{"hydrogen_bonds_given_to_the_outer_waters": 6, "hydrogen_bonds_taken_from_them": 5, "ωB97M-V_charge_on_them_e": 0.13, "B3LYP-D4_bonds_to_the_centre_Å": {"ring N of C₇H₃NO₄": [1.994], "carboxyl O of C₇H₃NO₄": [2.118, 2.141], "H₂O": [2.079, 2.087, 2.114]}, "ωB97M-V_chemical_potential_less_that_with_no_outer_waters_kJ_per_mol": -27.9}], "the_first_cluster's_B3LYP-D4_atoms_Å": "Ni 0.000 0.000 0.000; N 1.975 0.252 -0.103; C 2.707 -0.071 0.961; C 1.886 -0.611 2.119; O 0.637 -0.736 1.881; O 2.438 -0.877 3.204; C 4.091 0.111 0.948; C 4.673 0.637 -0.211; C 3.875 0.975 -1.311; C 2.497 0.766 -1.215; C 1.459 1.088 -2.281; O 0.251 0.838 -1.954; O 1.818 1.565 -3.375; H 4.692 -0.151 1.819; H 5.753 0.790 -0.257; H 4.311 1.392 -2.218; O 0.149 -1.948 -0.735; O -0.172 1.909 0.892; O -2.072 -0.140 0.107; H -0.100 -2.083 -1.684; H -0.402 -2.579 -0.206; H -1.003 2.412 0.695; H -0.200 1.792 1.868; H -2.457 0.216 0.949; H -2.534 -0.992 -0.086; O -1.380 -1.998 3.113; H -2.112 -1.365 3.052; H -0.609 -1.518 2.717; O -1.468 -3.575 0.768; H -2.266 -3.277 0.281; H -1.501 -3.087 1.622; O -0.476 -2.307 -3.352; H -1.433 -2.073 -3.421; H -0.424 -3.240 -3.607; O -3.482 -2.354 -0.708; H -4.418 -2.328 -0.460; H -3.448 -2.124 -1.670; O -3.083 -1.467 -3.261; H -3.707 -1.506 -4.001; H -2.926 -0.505 -3.072; O -2.444 1.021 -2.381; H -2.484 0.705 -1.448; H -1.472 1.092 -2.519; O -3.622 3.426 -1.822; H -3.186 2.601 -2.151; H -3.198 4.148 -2.311; O 0.393 -0.501 5.065; H -0.281 -1.146 4.787; H 1.164 -0.709 4.485; O -2.985 0.987 2.375; H -2.197 1.178 2.944; H -3.653 0.590 2.952; O -0.639 1.607 3.633; H -0.641 2.402 4.186; H -0.244 0.887 4.190; O -2.526 3.264 0.724; H -2.969 3.324 -0.155; H -2.988 2.562 1.222; O 4.137 2.175 -4.748; H 3.347 1.968 -4.197; H 4.286 3.123 -4.615"}], "notes_on_the_results": {"doubts": ["C₇H₃NO₄²⁻: In a cluster with outer waters: It has an imaginary wavenumber of 101i cm⁻¹, which was counted as real, so it may not be a minimum."]}, "run_times": ["a search by a learned potential (OrbMol-v2, with a cheap continuum), with single points by B3LYP-D4 in C-PCM water in PySCF, 2 runs (3 to 19 atoms): 18 to 114 s each on 8 vCPUs (AMD EPYC, Intel Xeon).", "relaxation of the likeliest forms by B3LYP-D4 in C-PCM water, in PySCF, 2 runs (15 to 19 atoms): 333 to 481 s each on 8 vCPUs (AMD EPYC).", "a search by a learned potential (OrbMol-v2, with a cheap continuum), with single points and forces by B3LYP-D4 in C-PCM water in PySCF (19 atoms): 189 s on 8 vCPUs (AMD EPYC).", "relaxation of the likeliest forms by B3LYP-D4 in C-PCM water, in PySCF (3 atoms): 17 s on 4 vCPUs (AMD EPYC).", "vibrations by B3LYP-D4 in C-PCM water, in PySCF (3 atoms): 5 s on 4 vCPUs (AMD EPYC).", "def2-TZVPD single points in PySCF, in four functionals in SMD water, and in ωB97M-V also in C-PCM and a vacuum, 7 runs (3 to 19 atoms): 11 to 470 s each on 4 vCPUs (AMD EPYC).", "vibrations by B3LYP-D4 in C-PCM water, in PySCF, 3 runs (15 to 25 atoms): 166 to 1,391 s each on 16 vCPUs (AMD EPYC).", "a search of outer waters by a learned potential (OrbMol-v2, with a cheap continuum), 8 runs (51 to 64 atoms): 582 to 2,020 s each on 32 vCPUs (AMD EPYC, Intel Xeon).", "relaxation with outer waters by B3LYP-D4 in C-PCM water, in PySCF, 6 runs (51 to 55 atoms): 709 to 1,567 s each on 16 vCPUs (AMD EPYC, Intel Xeon).", "vibrations with outer waters by B3LYP-D4 in C-PCM water, in PySCF, 20 runs (51 to 61 atoms): 1,561 to 5,084 s each on 32 vCPUs (AMD EPYC, Intel Xeon).", "def2-TZVPD single points in PySCF, in three functionals in SMD water, 3 runs (55 atoms): 1,381 to 1,486 s each on 16 vCPUs (AMD EPYC, Intel Xeon).", "a search by a learned potential (OrbMol-v2, with a cheap continuum), with single points by B3LYP-D4 in C-PCM water in PySCF (15 atoms): 181 s on 16 vCPUs (AMD EPYC).", "def2-TZVPD single points in PySCF, in three functionals in SMD water, 5 runs (51 to 64 atoms): 611 to 2,051 s each on 32 vCPUs (AMD EPYC).", "a search by a learned potential (OrbMol-v2, with a cheap continuum), with single points and forces by B3LYP-D4 in C-PCM water in PySCF (31 atoms): 3,224 s on 16 vCPUs (AMD EPYC).", "relaxation of the likeliest forms by B3LYP-D4 in C-PCM water, in PySCF (31 atoms): 2,218 s on 16 vCPUs (AMD EPYC).", "def2-TZVPD single points in PySCF, in four functionals in SMD water, and in ωB97M-V also in C-PCM and a vacuum, 4 runs (25 to 28 atoms): 1,136 to 1,969 s each on 8 vCPUs (AMD EPYC, Intel Xeon).", "vibrations by B3LYP-D4 in C-PCM water, in PySCF (28 atoms): 1,990 s on 32 vCPUs (AMD EPYC).", "relaxation with outer waters by B3LYP-D4 in C-PCM water, in PySCF, 2 runs (61 to 64 atoms): 1,838 to 2,273 s each on 32 vCPUs (AMD EPYC)."]}